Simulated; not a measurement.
{"series": "interstitial O in a stack of amorphous HfO₂ on amorphous Al₂O₃, by its depth at interface 2, amorphous HfO₂ over amorphous Al₂O₃", "what_changes": "its depth, and with it the local bonds and strain, and the potential of any built-in field, which in a glass is an accident of this small cell", "about": "These values are gathered from the members' own records, and the series may have further members that aren't given here. A pair of members is compared in the methods that have both. The methods disagree on it if two put it in opposite orders, each by more than any stated margin, and it's otherwise too close to tell if one is within that margin. Signs are counted likewise. A percentage is null where the mean size is within the margin. Agreement between methods doesn't show that they're right.", "quantities": [{"quantity": "the formation energy of charge +1, in eV, with atoms exchanged with their elements and the Fermi level at the valence edge of amorphous HfO₂"}, {"quantity": "the level +1/0, in eV over the valence edge of amorphous HfO₂", "methods_and_checks": ["Plane-wave PAW DFT, with waves that fade out about a cutoff of 510 eV and end at 561, the one k-point (¼, ¼, ¼) and 0.01 eV of Gaussian smearing. The meta-GGA r²SCAN and the screened hybrid HSE06 each relaxed all the atoms, at a fixed lattice. Each cell is a periodic stack of 200 to 350 atoms or so, and a charge's images are corrected for in a model of layered dielectrics. Each charge has the lowest form that a search found near that site with the charge kept at the defect. Where a level lies outside the stack's gap, one of its charges is only metastable, and may lie several eV over a form that gives its carrier to the bands. A layer's band edges are calculated apart, in the same functional on a k-mesh, and lined up by the potential at its inner atoms. They are the bulk material's, and lack a thin layer's confinement, though a monolayer's are those of the lone sheet. A crystal's have r²SCAN's shift from spin–orbit coupling, which nothing else has, and a glass's lie in the tails of its bands. Against 10 measured levels of dangling bonds at Si and SiC under SiO₂, HSE06 was 0.58 eV off on average (28% of the gap). That failed our check, as it did no better between like cases than predicting no change. On Si its +1/0 levels were on average 0.31 eV too low (28%), and its 0/−1 levels 0.13 eV too high (12%). On SiC those of a C adatom over a second-layer C, which may not be the measured centre, were 2.01 eV too high (62%). Against 46 measured levels of main-group defects in bulk crystals, placed in the middle of such stacks' channels, HSE06 gave a value for 43, and was 0.13 eV off on average (7% of the gap). That missed our marks, but beat predicting no change between like cases. Against 24 measured levels of transition metals placed likewise, HSE06 was 0.18 eV off on average (13% of the gap). That passed our check. Against 9 measured levels in insulators, which are less surely assigned, HSE06 gave a value for 7, and was 0.54 eV off on average (8% of the insulator's calculated gap), mostly too low. That missed our marks, but beat predicting no change between like cases. Against 36 measured valence offsets at insulators, HSE06 was 0.73 eV off on average (36% of their size), mostly too low. That missed our marks, but beat predicting no change between like cases. HSE06's isotropic hyperfine couplings were a median of 22% from 9 measured ones. That missed our marks, but beat predicting no change between like cases."], "members": [{"member": "in charge +1, 5.4 Å into the amorphous Al₂O₃ from interface 1, amorphous HfO₂ under amorphous Al₂O₃; in charge 0, 5.5 Å into the amorphous Al₂O₃ from interface 1, amorphous HfO₂ under amorphous Al₂O₃ (started beside O185)", "note": "Its own record counts from the other face of amorphous HfO₂, whose edge differs by -0.05 eV in HSE06. A cell of twice the area moves HSE06's energy of charge −2 by +0.17 eV, so the values aren't converged to better than that.", "HSE06": 1.01, "HISS": 1.48, "TASK": 0.25}, {"member": "in charge +1, 3.2 Å into the amorphous Al₂O₃ from interface 2, amorphous HfO₂ over amorphous Al₂O₃; in charge 0, 5.1 Å into the amorphous Al₂O₃ from interface 2, amorphous HfO₂ over amorphous Al₂O₃ (started beside O203)", "note": "In HSE06 these two charges are never the lowest together. In charge +1 the atoms ended in different forms in HSE06 and r²SCAN, so part of their difference is one of structure. In HSE06's charge −2 the stack has rebonded well beyond the defect, and an atom over 5 Å away has moved by over 1 Å. Its energy and levels include that rearrangement. In HSE06's charge 0, −1 and −2 the added atom has displaced one of the stack's own, which leaves O174 as the interstitial. A cell of twice the area moves HSE06's energy of charge −2 by +0.35 eV, so the values aren't converged to better than that.", "HSE06": 0.54, "HISS": 1.02, "TASK": -0.26, "r²SCAN": -0.26}, {"member": "in charge +1, 2.5 Å into the amorphous Al₂O₃ from interface 2, amorphous HfO₂ over amorphous Al₂O₃; in charge 0, 0.9 Å into the amorphous Al₂O₃ from interface 2, amorphous HfO₂ over amorphous Al₂O₃ (started beside O214)", "note": "In HSE06 these two charges are never the lowest together. In HSE06's charge −1 the stack has rebonded well beyond the defect, and an atom over 5 Å away has moved by over 1 Å. Its energy and levels include that rearrangement. In HSE06's charge −1 and −2 the added atom has displaced one of the stack's own, which leaves O189 as the interstitial. In HSE06's charge 0 the added atom has pushed one of the stack's own over 2 Å away. The place given is the added atom's, and the trap may lie several Å from it. In HSE06's charge 0, −1 and −2 the atoms that have moved or rebonded reach nearly or right across the cell, so that form may need its own periodic images. A cell of twice the area gave no check of it.", "HSE06": 0.45, "HISS": 0.78, "TASK": 0.16, "r²SCAN": -0.2}, {"member": "in charge +1, 2.9 Å into the amorphous HfO₂ from interface 2, amorphous HfO₂ over amorphous Al₂O₃; in charge 0, 3.2 Å into the amorphous HfO₂ from interface 2, amorphous HfO₂ over amorphous Al₂O₃ (started beside O198)", "note": "In charge +2 the atoms ended in different forms in HSE06 and r²SCAN, so part of their difference is one of structure. In HSE06's charge +2 the stack has rebonded well beyond the defect, and an atom over 5 Å away has moved by over 1 Å. Its energy and levels include that rearrangement. In HSE06's charge +2 the atoms that have moved or rebonded reach nearly or right across the cell, so that form may need its own periodic images. ", "HSE06": 1.25, "HISS": 1.71, "TASK": 0.66, "r²SCAN": 0.5}, {"member": "in charge +1, 4.3 Å into the amorphous HfO₂ from interface 2, amorphous HfO₂ over amorphous Al₂O₃; in charge 0, 4.4 Å into the amorphous HfO₂ from interface 2, amorphous HfO₂ over amorphous Al₂O₃ (started beside O114)", "note": "In HSE06's charge −1 and −2 the atoms that have moved or rebonded reach nearly or right across the cell, so that form may need its own periodic images. A cell of twice the area gave no check of it.", "HSE06": 0.71, "HISS": 1.15, "TASK": -0.1, "r²SCAN": -0.06}], "agreement": {"margin": 0.05, "HISS against HSE06": {"on_each_member's_sign": {"agree": 5, "disagree": 0}, "on_each_pair's_order": {"agree": 10, "disagree": 0}, "mean_difference": 0.436, "mean_absolute_difference_as_percent_of_the_mean_size": 55.1, "mean_absolute_difference_in_changes_between_members_as_percent_of_their_mean_size": 15.9}, "TASK against HSE06": {"on_each_member's_sign": {"agree": 3, "disagree": 2}, "on_each_pair's_order": {"agree": 8, "disagree": 2}, "mean_difference": -0.65, "mean_absolute_difference_as_percent_of_the_mean_size": 82.1, "mean_absolute_difference_in_changes_between_members_as_percent_of_their_mean_size": 60.4}, "r²SCAN against HSE06": {"on_each_member's_sign": {"agree": 1, "disagree": 3}, "on_each_pair's_order": {"agree": 5, "disagree": 1}, "mean_difference": -0.743, "mean_absolute_difference_as_percent_of_the_mean_size": 100.7, "mean_absolute_difference_in_changes_between_members_as_percent_of_their_mean_size": 18.3}}}, {"quantity": "the formation energy of charge 0, in eV, with atoms exchanged with their elements"}, {"quantity": "the level 0/−1, in eV over the valence edge of amorphous HfO₂", "methods_and_checks": ["Plane-wave PAW DFT, with waves that fade out about a cutoff of 510 eV and end at 561, the one k-point (¼, ¼, ¼) and 0.01 eV of Gaussian smearing. The meta-GGA r²SCAN and the screened hybrid HSE06 each relaxed all the atoms, at a fixed lattice. Each cell is a periodic stack of 200 to 350 atoms or so, and a charge's images are corrected for in a model of layered dielectrics. Each charge has the lowest form that a search found near that site with the charge kept at the defect. Where a level lies outside the stack's gap, one of its charges is only metastable, and may lie several eV over a form that gives its carrier to the bands. A layer's band edges are calculated apart, in the same functional on a k-mesh, and lined up by the potential at its inner atoms. They are the bulk material's, and lack a thin layer's confinement, though a monolayer's are those of the lone sheet. A crystal's have r²SCAN's shift from spin–orbit coupling, which nothing else has, and a glass's lie in the tails of its bands. Against 10 measured levels of dangling bonds at Si and SiC under SiO₂, HSE06 was 0.58 eV off on average (28% of the gap). That failed our check, as it did no better between like cases than predicting no change. On Si its +1/0 levels were on average 0.31 eV too low (28%), and its 0/−1 levels 0.13 eV too high (12%). On SiC those of a C adatom over a second-layer C, which may not be the measured centre, were 2.01 eV too high (62%). Against 46 measured levels of main-group defects in bulk crystals, placed in the middle of such stacks' channels, HSE06 gave a value for 43, and was 0.13 eV off on average (7% of the gap). That missed our marks, but beat predicting no change between like cases. Against 24 measured levels of transition metals placed likewise, HSE06 was 0.18 eV off on average (13% of the gap). That passed our check. Against 9 measured levels in insulators, which are less surely assigned, HSE06 gave a value for 7, and was 0.54 eV off on average (8% of the insulator's calculated gap), mostly too low. That missed our marks, but beat predicting no change between like cases. Against 36 measured valence offsets at insulators, HSE06 was 0.73 eV off on average (36% of their size), mostly too low. That missed our marks, but beat predicting no change between like cases. HSE06's isotropic hyperfine couplings were a median of 22% from 9 measured ones. That missed our marks, but beat predicting no change between like cases."], "members": [{"member": "in charge 0, 5.5 Å into the amorphous Al₂O₃ from interface 1, amorphous HfO₂ under amorphous Al₂O₃; in charge −1, 5.5 Å into the amorphous Al₂O₃ from interface 1, amorphous HfO₂ under amorphous Al₂O₃ (started beside O185)", "note": "In HSE06 these two charges are never the lowest together. Its own record counts from the other face of amorphous HfO₂, whose edge differs by -0.05 eV in HSE06. A cell of twice the area moves HSE06's energy of charge −2 by +0.17 eV, so the values aren't converged to better than that.", "HSE06": 1.72, "HISS": 2.29, "TASK": 0.66, "r²SCAN": 0.75}, {"member": "in charge 0, 5.1 Å into the amorphous Al₂O₃ from interface 2, amorphous HfO₂ over amorphous Al₂O₃; in charge −1, 4.8 Å into the amorphous Al₂O₃ from interface 2, amorphous HfO₂ over amorphous Al₂O₃ (started beside O203)", "note": "In HSE06 these two charges are never the lowest together. In charge +1 the atoms ended in different forms in HSE06 and r²SCAN, so part of their difference is one of structure. In HSE06's charge −2 the stack has rebonded well beyond the defect, and an atom over 5 Å away has moved by over 1 Å. Its energy and levels include that rearrangement. In HSE06's charge 0, −1 and −2 the added atom has displaced one of the stack's own, which leaves O174 as the interstitial. A cell of twice the area moves HSE06's energy of charge −2 by +0.35 eV, so the values aren't converged to better than that.", "HSE06": 2.07, "HISS": 2.59, "TASK": 1.16, "r²SCAN": 1.1}, {"member": "in charge 0, 0.9 Å into the amorphous Al₂O₃ from interface 2, amorphous HfO₂ over amorphous Al₂O₃; in charge −1, 0.2 Å into the amorphous HfO₂ from interface 2, amorphous HfO₂ over amorphous Al₂O₃ (started beside O214)", "note": "In HSE06 these two charges are never the lowest together. In HSE06's charge −1 the stack has rebonded well beyond the defect, and an atom over 5 Å away has moved by over 1 Å. Its energy and levels include that rearrangement. In HSE06's charge −1 and −2 the added atom has displaced one of the stack's own, which leaves O189 as the interstitial. In HSE06's charge 0 the added atom has pushed one of the stack's own over 2 Å away. The place given is the added atom's, and the trap may lie several Å from it. In HSE06's charge 0, −1 and −2 the atoms that have moved or rebonded reach nearly or right across the cell, so that form may need its own periodic images. A cell of twice the area gave no check of it.", "HSE06": 1.92, "HISS": 2.51, "TASK": 0.95, "r²SCAN": 0.9}, {"member": "in charge 0, 0.3 Å into the amorphous Al₂O₃ from interface 2, amorphous HfO₂ over amorphous Al₂O₃; in charge −1, 0.2 Å into the amorphous Al₂O₃ from interface 2, amorphous HfO₂ over amorphous Al₂O₃ (started beside O202)", "note": "In HSE06 these two charges are never the lowest together. In HSE06's charge −2 the stack has rebonded well beyond the defect, and an atom over 5 Å away has moved by over 1 Å. Its energy and levels include that rearrangement. In HSE06's charge −2 the added atom has pushed one of the stack's own over 2 Å away. The place given is the added atom's, and the trap may lie several Å from it. In HSE06's charge −2 the atoms that have moved or rebonded reach nearly or right across the cell, so that form may need its own periodic images. A cell of twice the area gave no check of it.", "HSE06": 2.54, "HISS": 3.2, "TASK": 1.54, "r²SCAN": 1.5}, {"member": "in charge 0, 0.1 Å into the amorphous Al₂O₃ from interface 2, amorphous HfO₂ over amorphous Al₂O₃; in charge −1, 0.2 Å into the amorphous Al₂O₃ from interface 2, amorphous HfO₂ over amorphous Al₂O₃ (started beside O177)", "note": "In HSE06 these two charges are never the lowest together. In HSE06's charge 0 and −1 the atoms that have moved or rebonded reach nearly or right across the cell, so that form may need its own periodic images. ", "HSE06": 1.98, "HISS": 2.55, "TASK": 1.09, "r²SCAN": 0.98}, {"member": "in charge 0, 0.1 Å into the amorphous Al₂O₃ from interface 2, amorphous HfO₂ over amorphous Al₂O₃; in charge −1, 0.2 Å into the amorphous Al₂O₃ from interface 2, amorphous HfO₂ over amorphous Al₂O₃ (started beside O230)", "note": "In HSE06 these two charges are never the lowest together. In HSE06's charge 0 and −1 the atoms that have moved or rebonded reach nearly or right across the cell, so that form may need its own periodic images. ", "HSE06": 1.98, "HISS": 2.55, "TASK": 1.09, "r²SCAN": 0.98}, {"member": "in charge 0, 3.2 Å into the amorphous HfO₂ from interface 2, amorphous HfO₂ over amorphous Al₂O₃; in charge −1, 3.3 Å into the amorphous HfO₂ from interface 2, amorphous HfO₂ over amorphous Al₂O₃ (started beside O198)", "note": "In HSE06 these two charges are never the lowest together. In charge +2 the atoms ended in different forms in HSE06 and r²SCAN, so part of their difference is one of structure. In HSE06's charge +2 the stack has rebonded well beyond the defect, and an atom over 5 Å away has moved by over 1 Å. Its energy and levels include that rearrangement. In HSE06's charge +2 the atoms that have moved or rebonded reach nearly or right across the cell, so that form may need its own periodic images. ", "HSE06": 2.37, "HISS": 2.91, "TASK": 1.16, "r²SCAN": 1.35}, {"member": "in charge 0, 4.4 Å into the amorphous HfO₂ from interface 2, amorphous HfO₂ over amorphous Al₂O₃; in charge −1, 4.0 Å into the amorphous HfO₂ from interface 2, amorphous HfO₂ over amorphous Al₂O₃ (started beside O114)", "note": "In HSE06 these two charges are never the lowest together. In HSE06's charge −1 and −2 the atoms that have moved or rebonded reach nearly or right across the cell, so that form may need its own periodic images. A cell of twice the area gave no check of it.", "HISS": 2.42, "TASK": 0.89, "r²SCAN": 0.82}]}, {"quantity": "the level 0/−2, in eV over the valence edge of amorphous HfO₂", "methods_and_checks": ["Plane-wave PAW DFT, with waves that fade out about a cutoff of 510 eV and end at 561, the one k-point (¼, ¼, ¼) and 0.01 eV of Gaussian smearing. The meta-GGA r²SCAN and the screened hybrid HSE06 each relaxed all the atoms, at a fixed lattice. Each cell is a periodic stack of 200 to 350 atoms or so, and a charge's images are corrected for in a model of layered dielectrics. Each charge has the lowest form that a search found near that site with the charge kept at the defect. Where a level lies outside the stack's gap, one of its charges is only metastable, and may lie several eV over a form that gives its carrier to the bands. A layer's band edges are calculated apart, in the same functional on a k-mesh, and lined up by the potential at its inner atoms. They are the bulk material's, and lack a thin layer's confinement, though a monolayer's are those of the lone sheet. A crystal's have r²SCAN's shift from spin–orbit coupling, which nothing else has, and a glass's lie in the tails of its bands. Against 10 measured levels of dangling bonds at Si and SiC under SiO₂, HSE06 was 0.58 eV off on average (28% of the gap). That failed our check, as it did no better between like cases than predicting no change. On Si its +1/0 levels were on average 0.31 eV too low (28%), and its 0/−1 levels 0.13 eV too high (12%). On SiC those of a C adatom over a second-layer C, which may not be the measured centre, were 2.01 eV too high (62%). Against 46 measured levels of main-group defects in bulk crystals, placed in the middle of such stacks' channels, HSE06 gave a value for 43, and was 0.13 eV off on average (7% of the gap). That missed our marks, but beat predicting no change between like cases. Against 24 measured levels of transition metals placed likewise, HSE06 was 0.18 eV off on average (13% of the gap). That passed our check. Against 9 measured levels in insulators, which are less surely assigned, HSE06 gave a value for 7, and was 0.54 eV off on average (8% of the insulator's calculated gap), mostly too low. That missed our marks, but beat predicting no change between like cases. Against 36 measured valence offsets at insulators, HSE06 was 0.73 eV off on average (36% of their size), mostly too low. That missed our marks, but beat predicting no change between like cases. HSE06's isotropic hyperfine couplings were a median of 22% from 9 measured ones. That missed our marks, but beat predicting no change between like cases."], "members": [{"member": "in charge 0, 5.5 Å into the amorphous Al₂O₃ from interface 1, amorphous HfO₂ under amorphous Al₂O₃; in charge −2, 5.5 Å into the amorphous Al₂O₃ from interface 1, amorphous HfO₂ under amorphous Al₂O₃ (started beside O185)", "note": "Its own record counts from the other face of amorphous HfO₂, whose edge differs by -0.05 eV in HSE06. A cell of twice the area moves HSE06's energy of charge −2 by +0.17 eV, so the values aren't converged to better than that.", "HSE06": 1.67, "HISS": 2.18, "TASK": 0.83, "r²SCAN": 0.87}, {"member": "in charge 0, 5.1 Å into the amorphous Al₂O₃ from interface 2, amorphous HfO₂ over amorphous Al₂O₃; in charge −2, 4.5 Å into the amorphous Al₂O₃ from interface 2, amorphous HfO₂ over amorphous Al₂O₃ (started beside O203)", "note": "In charge +1 the atoms ended in different forms in HSE06 and r²SCAN, so part of their difference is one of structure. In HSE06's charge −2 the stack has rebonded well beyond the defect, and an atom over 5 Å away has moved by over 1 Å. Its energy and levels include that rearrangement. In HSE06's charge 0, −1 and −2 the added atom has displaced one of the stack's own, which leaves O174 as the interstitial. A cell of twice the area moves HSE06's energy of charge −2 by +0.35 eV, so the values aren't converged to better than that.", "HSE06": 1.29, "HISS": 1.71, "TASK": 0.66, "r²SCAN": 0.48}, {"member": "in charge 0, 0.3 Å into the amorphous Al₂O₃ from interface 2, amorphous HfO₂ over amorphous Al₂O₃; in charge −2, 0.4 Å into the amorphous Al₂O₃ from interface 2, amorphous HfO₂ over amorphous Al₂O₃ (started beside O202)", "note": "In HSE06's charge −2 the stack has rebonded well beyond the defect, and an atom over 5 Å away has moved by over 1 Å. Its energy and levels include that rearrangement. In HSE06's charge −2 the added atom has pushed one of the stack's own over 2 Å away. The place given is the added atom's, and the trap may lie several Å from it. In HSE06's charge −2 the atoms that have moved or rebonded reach nearly or right across the cell, so that form may need its own periodic images. A cell of twice the area gave no check of it.", "HSE06": 1.97, "HISS": 2.46, "TASK": 1.19, "r²SCAN": 1.15}, {"member": "in charge 0, 0.9 Å into the amorphous Al₂O₃ from interface 2, amorphous HfO₂ over amorphous Al₂O₃; in charge −2, 0.2 Å into the amorphous HfO₂ from interface 2, amorphous HfO₂ over amorphous Al₂O₃ (started beside O214)", "note": "In HSE06's charge −1 the stack has rebonded well beyond the defect, and an atom over 5 Å away has moved by over 1 Å. Its energy and levels include that rearrangement. In HSE06's charge −1 and −2 the added atom has displaced one of the stack's own, which leaves O189 as the interstitial. In HSE06's charge 0 the added atom has pushed one of the stack's own over 2 Å away. The place given is the added atom's, and the trap may lie several Å from it. In HSE06's charge 0, −1 and −2 the atoms that have moved or rebonded reach nearly or right across the cell, so that form may need its own periodic images. A cell of twice the area gave no check of it.", "HSE06": 1.66, "HISS": 2.15, "TASK": 0.82, "r²SCAN": 0.84}, {"member": "in charge 0, 0.1 Å into the amorphous Al₂O₃ from interface 2, amorphous HfO₂ over amorphous Al₂O₃; in charge −2, 0.1 Å into the amorphous Al₂O₃ from interface 2, amorphous HfO₂ over amorphous Al₂O₃ (started beside O177)", "note": "In HSE06's charge 0 and −1 the atoms that have moved or rebonded reach nearly or right across the cell, so that form may need its own periodic images. ", "HSE06": 1.69, "HISS": 2.17, "TASK": 0.91, "r²SCAN": 0.91}, {"member": "in charge 0, 0.1 Å into the amorphous Al₂O₃ from interface 2, amorphous HfO₂ over amorphous Al₂O₃; in charge −2, 0.1 Å into the amorphous Al₂O₃ from interface 2, amorphous HfO₂ over amorphous Al₂O₃ (started beside O230)", "note": "In HSE06's charge 0 and −1 the atoms that have moved or rebonded reach nearly or right across the cell, so that form may need its own periodic images. ", "HSE06": 1.69, "HISS": 2.17, "TASK": 0.91, "r²SCAN": 0.9}, {"member": "in charge 0, 3.2 Å into the amorphous HfO₂ from interface 2, amorphous HfO₂ over amorphous Al₂O₃; in charge −2, 1.7 Å into the amorphous HfO₂ from interface 2, amorphous HfO₂ over amorphous Al₂O₃ (started beside O198)", "note": "In charge +2 the atoms ended in different forms in HSE06 and r²SCAN, so part of their difference is one of structure. In HSE06's charge +2 the stack has rebonded well beyond the defect, and an atom over 5 Å away has moved by over 1 Å. Its energy and levels include that rearrangement. In HSE06's charge +2 the atoms that have moved or rebonded reach nearly or right across the cell, so that form may need its own periodic images. ", "HSE06": 1.84, "HISS": 2.38, "TASK": 0.88, "r²SCAN": 1.0}, {"member": "in charge 0, 4.4 Å into the amorphous HfO₂ from interface 2, amorphous HfO₂ over amorphous Al₂O₃; in charge −2, 4.1 Å into the amorphous HfO₂ from interface 2, amorphous HfO₂ over amorphous Al₂O₃ (started beside O114)", "note": "In HSE06's charge −1 and −2 the atoms that have moved or rebonded reach nearly or right across the cell, so that form may need its own periodic images. A cell of twice the area gave no check of it.", "HSE06": 1.27, "HISS": 1.75, "r²SCAN": 0.43}]}, {"quantity": "the formation energy of charge −1, in eV, with atoms exchanged with their elements and the Fermi level at the valence edge of amorphous HfO₂"}, {"quantity": "the level −1/−2, in eV over the valence edge of amorphous HfO₂", "methods_and_checks": ["Plane-wave PAW DFT, with waves that fade out about a cutoff of 510 eV and end at 561, the one k-point (¼, ¼, ¼) and 0.01 eV of Gaussian smearing. The meta-GGA r²SCAN and the screened hybrid HSE06 each relaxed all the atoms, at a fixed lattice. Each cell is a periodic stack of 200 to 350 atoms or so, and a charge's images are corrected for in a model of layered dielectrics. Each charge has the lowest form that a search found near that site with the charge kept at the defect. Where a level lies outside the stack's gap, one of its charges is only metastable, and may lie several eV over a form that gives its carrier to the bands. A layer's band edges are calculated apart, in the same functional on a k-mesh, and lined up by the potential at its inner atoms. They are the bulk material's, and lack a thin layer's confinement, though a monolayer's are those of the lone sheet. A crystal's have r²SCAN's shift from spin–orbit coupling, which nothing else has, and a glass's lie in the tails of its bands. Against 10 measured levels of dangling bonds at Si and SiC under SiO₂, HSE06 was 0.58 eV off on average (28% of the gap). That failed our check, as it did no better between like cases than predicting no change. On Si its +1/0 levels were on average 0.31 eV too low (28%), and its 0/−1 levels 0.13 eV too high (12%). On SiC those of a C adatom over a second-layer C, which may not be the measured centre, were 2.01 eV too high (62%). Against 46 measured levels of main-group defects in bulk crystals, placed in the middle of such stacks' channels, HSE06 gave a value for 43, and was 0.13 eV off on average (7% of the gap). That missed our marks, but beat predicting no change between like cases. Against 24 measured levels of transition metals placed likewise, HSE06 was 0.18 eV off on average (13% of the gap). That passed our check. Against 9 measured levels in insulators, which are less surely assigned, HSE06 gave a value for 7, and was 0.54 eV off on average (8% of the insulator's calculated gap), mostly too low. That missed our marks, but beat predicting no change between like cases. Against 36 measured valence offsets at insulators, HSE06 was 0.73 eV off on average (36% of their size), mostly too low. That missed our marks, but beat predicting no change between like cases. HSE06's isotropic hyperfine couplings were a median of 22% from 9 measured ones. That missed our marks, but beat predicting no change between like cases."], "members": [{"member": "in charge −1, 5.5 Å into the amorphous Al₂O₃ from interface 1, amorphous HfO₂ under amorphous Al₂O₃; in charge −2, 5.5 Å into the amorphous Al₂O₃ from interface 1, amorphous HfO₂ under amorphous Al₂O₃ (started beside O185)", "note": "In HSE06 these two charges are never the lowest together. Its own record counts from the other face of amorphous HfO₂, whose edge differs by -0.05 eV in HSE06. A cell of twice the area moves HSE06's energy of charge −2 by +0.17 eV, so the values aren't converged to better than that.", "HSE06": 1.62, "HISS": 2.08, "TASK": 1.01, "r²SCAN": 0.99}, {"member": "in charge −1, 4.8 Å into the amorphous Al₂O₃ from interface 2, amorphous HfO₂ over amorphous Al₂O₃; in charge −2, 4.5 Å into the amorphous Al₂O₃ from interface 2, amorphous HfO₂ over amorphous Al₂O₃ (started beside O203)", "note": "In HSE06 these two charges are never the lowest together. In charge +1 the atoms ended in different forms in HSE06 and r²SCAN, so part of their difference is one of structure. In HSE06's charge −2 the stack has rebonded well beyond the defect, and an atom over 5 Å away has moved by over 1 Å. Its energy and levels include that rearrangement. In HSE06's charge 0, −1 and −2 the added atom has displaced one of the stack's own, which leaves O174 as the interstitial. A cell of twice the area moves HSE06's energy of charge −2 by +0.35 eV, so the values aren't converged to better than that.", "HSE06": 0.5, "HISS": 0.83, "TASK": 0.16, "r²SCAN": -0.14}, {"member": "in charge −1, 0.2 Å into the amorphous Al₂O₃ from interface 2, amorphous HfO₂ over amorphous Al₂O₃; in charge −2, 0.4 Å into the amorphous Al₂O₃ from interface 2, amorphous HfO₂ over amorphous Al₂O₃ (started beside O202)", "note": "In HSE06 these two charges are never the lowest together. In HSE06's charge −2 the stack has rebonded well beyond the defect, and an atom over 5 Å away has moved by over 1 Å. Its energy and levels include that rearrangement. In HSE06's charge −2 the added atom has pushed one of the stack's own over 2 Å away. The place given is the added atom's, and the trap may lie several Å from it. In HSE06's charge −2 the atoms that have moved or rebonded reach nearly or right across the cell, so that form may need its own periodic images. A cell of twice the area gave no check of it.", "HSE06": 1.4, "HISS": 1.73, "TASK": 0.84, "r²SCAN": 0.79}, {"member": "in charge −1, 0.2 Å into the amorphous Al₂O₃ from interface 2, amorphous HfO₂ over amorphous Al₂O₃; in charge −2, 0.1 Å into the amorphous Al₂O₃ from interface 2, amorphous HfO₂ over amorphous Al₂O₃ (started beside O177)", "note": "In HSE06 these two charges are never the lowest together. In HSE06's charge 0 and −1 the atoms that have moved or rebonded reach nearly or right across the cell, so that form may need its own periodic images. ", "HSE06": 1.41, "HISS": 1.79, "TASK": 0.73, "r²SCAN": 0.83}, {"member": "in charge −1, 0.2 Å into the amorphous Al₂O₃ from interface 2, amorphous HfO₂ over amorphous Al₂O₃; in charge −2, 0.1 Å into the amorphous Al₂O₃ from interface 2, amorphous HfO₂ over amorphous Al₂O₃ (started beside O230)", "note": "In HSE06 these two charges are never the lowest together. In HSE06's charge 0 and −1 the atoms that have moved or rebonded reach nearly or right across the cell, so that form may need its own periodic images. ", "HSE06": 1.41, "HISS": 1.79, "TASK": 0.72, "r²SCAN": 0.82}, {"member": "in charge −1, 0.2 Å into the amorphous HfO₂ from interface 2, amorphous HfO₂ over amorphous Al₂O₃; in charge −2, 0.2 Å into the amorphous HfO₂ from interface 2, amorphous HfO₂ over amorphous Al₂O₃ (started beside O214)", "note": "In HSE06 these two charges are never the lowest together. In HSE06's charge −1 the stack has rebonded well beyond the defect, and an atom over 5 Å away has moved by over 1 Å. Its energy and levels include that rearrangement. In HSE06's charge −1 and −2 the added atom has displaced one of the stack's own, which leaves O189 as the interstitial. In HSE06's charge 0 the added atom has pushed one of the stack's own over 2 Å away. The place given is the added atom's, and the trap may lie several Å from it. In HSE06's charge 0, −1 and −2 the atoms that have moved or rebonded reach nearly or right across the cell, so that form may need its own periodic images. A cell of twice the area gave no check of it.", "HSE06": 1.4, "HISS": 1.8, "TASK": 0.69, "r²SCAN": 0.78}, {"member": "in charge −1, 3.3 Å into the amorphous HfO₂ from interface 2, amorphous HfO₂ over amorphous Al₂O₃; in charge −2, 1.7 Å into the amorphous HfO₂ from interface 2, amorphous HfO₂ over amorphous Al₂O₃ (started beside O198)", "note": "In HSE06 these two charges are never the lowest together. In charge +2 the atoms ended in different forms in HSE06 and r²SCAN, so part of their difference is one of structure. In HSE06's charge +2 the stack has rebonded well beyond the defect, and an atom over 5 Å away has moved by over 1 Å. Its energy and levels include that rearrangement. In HSE06's charge +2 the atoms that have moved or rebonded reach nearly or right across the cell, so that form may need its own periodic images. ", "HSE06": 1.31, "HISS": 1.86, "TASK": 0.61, "r²SCAN": 0.65}, {"member": "in charge −1, 4.0 Å into the amorphous HfO₂ from interface 2, amorphous HfO₂ over amorphous Al₂O₃; in charge −2, 4.1 Å into the amorphous HfO₂ from interface 2, amorphous HfO₂ over amorphous Al₂O₃ (started beside O114)", "note": "In HSE06 these two charges are never the lowest together. In HSE06's charge −1 and −2 the atoms that have moved or rebonded reach nearly or right across the cell, so that form may need its own periodic images. A cell of twice the area gave no check of it.", "HSE06": 0.64, "HISS": 1.07, "TASK": -0.01, "r²SCAN": 0.04}], "agreement": {"margin": 0.05, "HISS against HSE06": {"on_each_member's_sign": {"agree": 8, "disagree": 0}, "on_each_pair's_order": {"agree": 18, "disagree": 4, "too_close_to_tell": 6}, "mean_difference": 0.408, "mean_absolute_difference_as_percent_of_the_mean_size": 33.6, "mean_absolute_difference_in_changes_between_members_as_percent_of_their_mean_size": 19.7}, "TASK against HSE06": {"on_each_member's_sign": {"agree": 7, "disagree": 0, "too_close_to_tell": 1}, "on_each_pair's_order": {"agree": 21, "disagree": 1, "too_close_to_tell": 6}, "mean_difference": -0.617, "mean_absolute_difference_as_percent_of_the_mean_size": 51.0, "mean_absolute_difference_in_changes_between_members_as_percent_of_their_mean_size": 29.7}, "r²SCAN against HSE06": {"on_each_member's_sign": {"agree": 6, "disagree": 1, "too_close_to_tell": 1}, "on_each_pair's_order": {"agree": 22, "disagree": 0, "too_close_to_tell": 6}, "mean_difference": -0.616, "mean_absolute_difference_as_percent_of_the_mean_size": 50.9, "mean_absolute_difference_in_changes_between_members_as_percent_of_their_mean_size": 7.6}}}, {"quantity": "the formation energy of charge −2, in eV, with atoms exchanged with their elements and the Fermi level at the valence edge of amorphous HfO₂"}, {"quantity": "the level +2/0, in eV over the valence edge of amorphous HfO₂", "methods_and_checks": ["Plane-wave PAW DFT, with waves that fade out about a cutoff of 510 eV and end at 561, the one k-point (¼, ¼, ¼) and 0.01 eV of Gaussian smearing. The meta-GGA r²SCAN and the screened hybrid HSE06 each relaxed all the atoms, at a fixed lattice. Each cell is a periodic stack of 200 to 350 atoms or so, and a charge's images are corrected for in a model of layered dielectrics. Each charge has the lowest form that a search found near that site with the charge kept at the defect. Where a level lies outside the stack's gap, one of its charges is only metastable, and may lie several eV over a form that gives its carrier to the bands. A layer's band edges are calculated apart, in the same functional on a k-mesh, and lined up by the potential at its inner atoms. They are the bulk material's, and lack a thin layer's confinement, though a monolayer's are those of the lone sheet. A crystal's have r²SCAN's shift from spin–orbit coupling, which nothing else has, and a glass's lie in the tails of its bands. Against 10 measured levels of dangling bonds at Si and SiC under SiO₂, HSE06 was 0.58 eV off on average (28% of the gap). That failed our check, as it did no better between like cases than predicting no change. On Si its +1/0 levels were on average 0.31 eV too low (28%), and its 0/−1 levels 0.13 eV too high (12%). On SiC those of a C adatom over a second-layer C, which may not be the measured centre, were 2.01 eV too high (62%). Against 46 measured levels of main-group defects in bulk crystals, placed in the middle of such stacks' channels, HSE06 gave a value for 43, and was 0.13 eV off on average (7% of the gap). That missed our marks, but beat predicting no change between like cases. Against 24 measured levels of transition metals placed likewise, HSE06 was 0.18 eV off on average (13% of the gap). That passed our check. Against 9 measured levels in insulators, which are less surely assigned, HSE06 gave a value for 7, and was 0.54 eV off on average (8% of the insulator's calculated gap), mostly too low. That missed our marks, but beat predicting no change between like cases. Against 36 measured valence offsets at insulators, HSE06 was 0.73 eV off on average (36% of their size), mostly too low. That missed our marks, but beat predicting no change between like cases. HSE06's isotropic hyperfine couplings were a median of 22% from 9 measured ones. That missed our marks, but beat predicting no change between like cases."], "members": [{"member": "in charge +2, 2.3 Å into the amorphous Al₂O₃ from interface 2, amorphous HfO₂ over amorphous Al₂O₃; in charge 0, 5.1 Å into the amorphous Al₂O₃ from interface 2, amorphous HfO₂ over amorphous Al₂O₃ (started beside O203)", "note": "In charge +1 the atoms ended in different forms in HSE06 and r²SCAN, so part of their difference is one of structure. In HSE06's charge −2 the stack has rebonded well beyond the defect, and an atom over 5 Å away has moved by over 1 Å. Its energy and levels include that rearrangement. In HSE06's charge 0, −1 and −2 the added atom has displaced one of the stack's own, which leaves O174 as the interstitial. A cell of twice the area moves HSE06's energy of charge −2 by +0.35 eV, so the values aren't converged to better than that.", "HSE06": 0.78, "HISS": 1.21, "TASK": 0.07, "r²SCAN": -0.05}, {"member": "in charge +2, 2.3 Å into the amorphous Al₂O₃ from interface 2, amorphous HfO₂ over amorphous Al₂O₃; in charge 0, 0.9 Å into the amorphous Al₂O₃ from interface 2, amorphous HfO₂ over amorphous Al₂O₃ (started beside O214)", "note": "In HSE06's charge −1 the stack has rebonded well beyond the defect, and an atom over 5 Å away has moved by over 1 Å. Its energy and levels include that rearrangement. In HSE06's charge −1 and −2 the added atom has displaced one of the stack's own, which leaves O189 as the interstitial. In HSE06's charge 0 the added atom has pushed one of the stack's own over 2 Å away. The place given is the added atom's, and the trap may lie several Å from it. In HSE06's charge 0, −1 and −2 the atoms that have moved or rebonded reach nearly or right across the cell, so that form may need its own periodic images. A cell of twice the area gave no check of it.", "HSE06": 0.8, "HISS": 1.2, "r²SCAN": -0.02}]}, {"quantity": "the level +2/+1, in eV over the valence edge of amorphous HfO₂", "methods_and_checks": ["Plane-wave PAW DFT, with waves that fade out about a cutoff of 510 eV and end at 561, the one k-point (¼, ¼, ¼) and 0.01 eV of Gaussian smearing. The meta-GGA r²SCAN and the screened hybrid HSE06 each relaxed all the atoms, at a fixed lattice. Each cell is a periodic stack of 200 to 350 atoms or so, and a charge's images are corrected for in a model of layered dielectrics. Each charge has the lowest form that a search found near that site with the charge kept at the defect. Where a level lies outside the stack's gap, one of its charges is only metastable, and may lie several eV over a form that gives its carrier to the bands. A layer's band edges are calculated apart, in the same functional on a k-mesh, and lined up by the potential at its inner atoms. They are the bulk material's, and lack a thin layer's confinement, though a monolayer's are those of the lone sheet. A crystal's have r²SCAN's shift from spin–orbit coupling, which nothing else has, and a glass's lie in the tails of its bands. Against 10 measured levels of dangling bonds at Si and SiC under SiO₂, HSE06 was 0.58 eV off on average (28% of the gap). That failed our check, as it did no better between like cases than predicting no change. On Si its +1/0 levels were on average 0.31 eV too low (28%), and its 0/−1 levels 0.13 eV too high (12%). On SiC those of a C adatom over a second-layer C, which may not be the measured centre, were 2.01 eV too high (62%). Against 46 measured levels of main-group defects in bulk crystals, placed in the middle of such stacks' channels, HSE06 gave a value for 43, and was 0.13 eV off on average (7% of the gap). That missed our marks, but beat predicting no change between like cases. Against 24 measured levels of transition metals placed likewise, HSE06 was 0.18 eV off on average (13% of the gap). That passed our check. Against 9 measured levels in insulators, which are less surely assigned, HSE06 gave a value for 7, and was 0.54 eV off on average (8% of the insulator's calculated gap), mostly too low. That missed our marks, but beat predicting no change between like cases. Against 36 measured valence offsets at insulators, HSE06 was 0.73 eV off on average (36% of their size), mostly too low. That missed our marks, but beat predicting no change between like cases. HSE06's isotropic hyperfine couplings were a median of 22% from 9 measured ones. That missed our marks, but beat predicting no change between like cases."], "members": [{"member": "in charge +2, 2.3 Å into the amorphous Al₂O₃ from interface 2, amorphous HfO₂ over amorphous Al₂O₃; in charge +1, 3.2 Å into the amorphous Al₂O₃ from interface 2, amorphous HfO₂ over amorphous Al₂O₃ (started beside O203)", "note": "In HSE06 these two charges are never the lowest together. In charge +1 the atoms ended in different forms in HSE06 and r²SCAN, so part of their difference is one of structure. In HSE06's charge −2 the stack has rebonded well beyond the defect, and an atom over 5 Å away has moved by over 1 Å. Its energy and levels include that rearrangement. In HSE06's charge 0, −1 and −2 the added atom has displaced one of the stack's own, which leaves O174 as the interstitial. A cell of twice the area moves HSE06's energy of charge −2 by +0.35 eV, so the values aren't converged to better than that.", "HSE06": 1.02, "HISS": 1.4, "TASK": 0.4, "r²SCAN": 0.17}, {"member": "in charge +2, 2.3 Å into the amorphous Al₂O₃ from interface 2, amorphous HfO₂ over amorphous Al₂O₃; in charge +1, 2.5 Å into the amorphous Al₂O₃ from interface 2, amorphous HfO₂ over amorphous Al₂O₃ (started beside O214)", "note": "In HSE06 these two charges are never the lowest together. In HSE06's charge −1 the stack has rebonded well beyond the defect, and an atom over 5 Å away has moved by over 1 Å. Its energy and levels include that rearrangement. In HSE06's charge −1 and −2 the added atom has displaced one of the stack's own, which leaves O189 as the interstitial. In HSE06's charge 0 the added atom has pushed one of the stack's own over 2 Å away. The place given is the added atom's, and the trap may lie several Å from it. In HSE06's charge 0, −1 and −2 the atoms that have moved or rebonded reach nearly or right across the cell, so that form may need its own periodic images. A cell of twice the area gave no check of it.", "HSE06": 1.15, "HISS": 1.63, "TASK": 0.38, "r²SCAN": 0.16}, {"member": "in charge +2, 1.6 Å into the amorphous HfO₂ from interface 2, amorphous HfO₂ over amorphous Al₂O₃; in charge +1, 2.9 Å into the amorphous HfO₂ from interface 2, amorphous HfO₂ over amorphous Al₂O₃ (started beside O198)", "note": "In charge +2 the atoms ended in different forms in HSE06 and r²SCAN, so part of their difference is one of structure. In HSE06's charge +2 the stack has rebonded well beyond the defect, and an atom over 5 Å away has moved by over 1 Å. Its energy and levels include that rearrangement. In HSE06's charge +2 the atoms that have moved or rebonded reach nearly or right across the cell, so that form may need its own periodic images. ", "HSE06": 0.6, "HISS": 0.97, "r²SCAN": -0.24}, {"member": "in charge +2, 4.5 Å into the amorphous HfO₂ from interface 2, amorphous HfO₂ over amorphous Al₂O₃; in charge +1, 4.3 Å into the amorphous HfO₂ from interface 2, amorphous HfO₂ over amorphous Al₂O₃ (started beside O114)", "note": "In HSE06's charge −1 and −2 the atoms that have moved or rebonded reach nearly or right across the cell, so that form may need its own periodic images. A cell of twice the area gave no check of it.", "HSE06": -0.06, "HISS": 0.32, "TASK": -1.02}]}, {"quantity": "the formation energy of charge +2, in eV, with atoms exchanged with their elements and the Fermi level at the valence edge of amorphous HfO₂"}]}